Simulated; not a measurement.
{"formula": "Tl2TiBr5Cl", "space_group": "I4mm", "property": "orbital make-up of the electronic states", "method": {"name": "r²SCAN+rVV10, with Löwdin's projections of the states", "program": "our DFT code", "known_error": "In our tests on 61 crystals, our DFT code and VASP agreed within 0.05 eV on a centre and 1 point on a share nine times in ten, but another choice of orbitals often changes a share by 10 to 60% of itself, and typically moves a centre by 0.1 eV, or by 0.3 for an early metal's d and 0.7 for a metal's p."}, "notes": ["Our DFT code projects the states on free atoms' orbitals, made orthogonal by Löwdin's method, and our own script averages over energy, so counts and shares are approximate.", "A shell's centre is the mean energy of the middle 80% of its filled states, over all its element's atoms, and its marks are the means around their 10% and 90% points. Its count includes its share of the bonds, so a formally empty shell has one too.", "Energies are from the valence-band top, and states are counted down to −17 eV. A shell may have gaps between its marks, so its centre is a mean and needn't be a level. Weight in a distant band can pull a mark far out, and the centre too.", "The shares of the highest filled and the lowest empty state are means over any states that are degenerate with them. Those within 0.3 eV can differ, since a flatter band nearby can outweigh that state.", "The rest of the states lies in shells that aren't named, such as most elements' outer s, or in no orbital, as between the atoms. Most metals' empty p shells aren't projected on, so their neighbours' counts and shares take in part of that weight.", "These states are calculated without spin–orbit coupling, which would split Br 4p and Tl 6p.", "The remaining notes are on the crystal's structure and ground state.", "The gap of a halide in r²SCAN+rVV10 is typically 25 to 35% too narrow, by our tests."], "values": {"filled_shells": {"Tl 6s": {"electrons_per_atom": 2.0, "centre_eV": -3.46, "lower_mark_eV": -4.5, "upper_mark_eV": -0.9}, "Tl 6p": {"electrons_per_atom": 0.7, "centre_eV": null, "lower_mark_eV": null, "upper_mark_eV": -0.9}, "Ti 3d": {"electrons_per_atom": 2.5, "centre_eV": null, "lower_mark_eV": null, "upper_mark_eV": -1.5}, "Br 4p": {"electrons_per_atom": 5.3, "centre_eV": -1.68, "lower_mark_eV": -3.5, "upper_mark_eV": -0.4}, "Cl 3p": {"electrons_per_atom": 5.4, "centre_eV": -2.34, "lower_mark_eV": -3.8, "upper_mark_eV": -0.8}}, "shares_within_0.3_eV_of_the_valence_band_top_percent": {"Br 4p": 95, "Cl 3p": 4, "Tl 6p": 1}, "shares_within_0.3_eV_of_the_conduction_band_bottom_percent": {"Ti 3d": 83, "Br 4p": 10, "Tl 6p": 4, "Cl 3p": 2, "the rest": 1}, "shares_of_the_highest_filled_state_percent": {"Br 4p": 95, "Cl 3p": 5}, "shares_of_the_lowest_empty_state_percent": {"Ti 3d": 88, "Tl 6p": 6, "Br 4p": 5, "the rest": 1}}, "structure": {"cell": {"a": 7.256, "c": 9.91}, "sites": [["Tl", "4b", 0, 0.5, 0], ["Ti", "2a", 0, 0, 0.2539], ["Br", "2a", 0, 0, 1.0021], ["Br", "8c", 0.2446, 0.2446, 0.2496], ["Cl", "2a", 0, 0, 0.4872]], "relaxed_in": "r²SCAN+rVV10", "starting_structure": "a calculated one from the Alexandria database"}, "ground_state": {"method": "r²SCAN+rVV10", "program": "our DFT code", "energy_above_hull_meV_per_atom": 5, "magnetic_order": "none"}, "notes_on_the_results": {"notes": ["Part of Tl 6p lies far down, among the s bands, which pull its lower mark down to −14.2 eV, and can pull its centre too, which comes out at −4.67 eV, so neither is given as a value.", "Part of Ti 3d lies far down, among the s bands, which pull its lower mark down to −7.2 eV, and can pull its centre too, which comes out at −2.66 eV, so neither is given as a value."]}, "run_times": {"this_property": ["Our DFT code, r²SCAN+rVV10 single point with density of states (9 atoms, 5×5×5 k-mesh, 11×11×11 k-mesh for the density of states): 29 s on 16 vCPUs (Intel Xeon)."]}}